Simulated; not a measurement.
{"formula": "La2Pd5Cu2", "space_group": "P4/mmm", "property": "Bader charges", "method": {"name": "r²SCAN, with Bader's analysis of the density", "program": "our DFT code", "known_error": "In our tests on over 100 crystals, our DFT code's and VASP's mean charges of an element differed by 0.01 e in the median, and by about 0.3 e at most, in perchlorates, where our DFT code's match a calculation with all the electrons."}, "notes": ["Sites are numbered by element in the order of the structure's list, and are given only where an element's atoms differ by 0.05 e or more.", "A Bader charge is not an oxidation state: in a salt it's usually smaller, and in an alloy it also counts how the atoms share the space.", "Our own script averages the atoms' charges, and gives any maximum of the density on a bond between two like atoms of a non-metal or metalloid to those atoms.", "Electrons between the atoms, as in an electride, count as an atom's unless the density has a maximum there."], "structure": {"cell": {"a": 4.229, "c": 9.177}, "sites": [["La", "1a", 0, 0, 0], ["La", "1b", 0, 0, 0.5], ["Pd", "1c", 0.5, 0.5, 0], ["Pd", "4i", 0, 0.5, 0.2265], ["Cu", "2h", 0.5, 0.5, 0.3759]], "relaxed_in": "r²SCAN", "starting_structure": "a calculated one from the Alexandria database"}, "values": {"mean_charges_e": {"La": 1.56, "Pd": -0.52, "Cu": -0.25}, "charges_of_unlike_sites_e": {"La1": 1.49, "La2": 1.64, "Pd1": -0.48, "Pd2": -0.54}, "mean_basin_volumes_Å3": {"La": 19.7, "Pd": 19.0, "Cu": 14.8}}, "ground_state": {"method": "r²SCAN", "program": "our DFT code", "energy_above_hull_meV_per_atom": 67, "magnetic_order": "none"}, "run_times": {"this_property": ["Our DFT code, r²SCAN single point with Bader charges (9 atoms, 576 k-points): 29 s on 4 vCPUs (AMD EPYC)."]}}